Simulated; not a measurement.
{"formula": "TaNb4C4", "space_group": "I4/m", "property": "surface energy and work function", "of": {"face": "(1 1 0)", "terminations": ["Ta, with NbC at 0.99 Å beneath it as cut", "NbC, with C at 0.96 Å beneath it as cut"]}, "method": {"name": "r²SCAN on a slab", "program": "dft", "known_error": "In our r²SCAN tests, work functions were 0.2 eV too low on average and up to 0.7 (37 faces of 16 crystals), and five elements' mean surface energies within 21% of measurement; compounds' are untested."}, "notes": ["The surface stress is rough: in our test on one face of a metal, it went from 0.8 to 1.9 N/m with the mesh and the thickness.", "The cut breaks 26.9 Ta–Nb (3.05 to 3.21 Å), 17.9 Nb–Nb (3.12 to 3.23 Å), 9.0 Nb–C (2.20 Å) and 9.0 Ta–C (2.20 Å) bonds per nm², for the two new faces together.", "The slab's two sides differ, so its energy and stress are their means, and any pair of numbers is in the order of the terminations.", "The slab is bare and stoichiometric. A learned potential (PET-OMat) chose its cut and starting positions, from which r²SCAN relaxed it, with its middle held. A reconstruction may have been missed, and no other thickness was tried.", "The values leave out spin–orbit coupling."], "structure": {"cell": {"a": 6.998, "c": 4.515}, "sites": [["Ta", "2a", 0, 0, 0], ["Nb", "8h", 0.1918, 0.392, 0], ["C", "8h", 0.097, 0.7013, 0]], "relaxed_in": "r²SCAN", "starting_structure": "a calculated one from the Alexandria database", "slab": {"atoms": 27, "thickness_A": 14.8, "surface_cell": {"a": 4.52, "b": 5.44, "gamma": 65.5}}}, "values": {"mean_surface_energy_J_per_m2": 2.89, "work_function_eV": [3.16, 3.46], "mean_tensile_surface_stress_averaged_over_directions_N_per_m": 1.7, "outer_atoms_move_out_from_slab_middle_A": [{"Ta": -0.21}, {"Nb": -0.14, "C": 0.03}]}, "ground_state": {"method": "r²SCAN", "program": "dft", "energy_above_hull_meV_per_atom": 42, "magnetic_order": "none"}, "run_times": {"this_property": ["The learned potential PET-OMat, first guess at the structure, which DFT may not use (9 atoms): 11 s on 4 vCPUs (Intel Xeon).", "The learned potential PET-OMat, screening and relaxations of candidate slabs, 3 runs (at most 112 atoms): from 37 s (1 face) to 3.3 min (14 faces) on 16 vCPUs (AMD EPYC), summing to 4.6 min.", "r²SCAN relaxation in a fixed cell (45 atoms, 36 k-points, cell with vacuum, 7 steps): 74 s on 4 vCPUs (Intel Xeon 6975P-C).", "r²SCAN relaxation in a fixed cell, 2 runs (27 atoms, cell with vacuum): 39 s (49 k-points, 6 steps) and 44 s (64 k-points, 7 steps) on 16 vCPUs (AMD EPYC).", "r²SCAN single point, 6 runs: from 19 s (45 atoms, 64 k-points, cell with vacuum) to 39 s (9 atoms, 1,856 k-points) on 16 vCPUs (AMD EPYC), summing to 2.9 min.", "Together these used 2.5 vCPU-hours.", "These runs were for 3 cuts of its faces together."]}}